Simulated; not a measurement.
{"formula": "ScCo2Zn10", "space_group": "Cmcm", "property": "electric field gradients and quadrupole couplings", "method": {"name": "r²SCAN", "program": "dft", "known_error": "In our tests on 74 crystals, none a known magnet or with a U, 83 quadrupole couplings lay typically 10% from the measured ones, but small ones can be far off, and in four salts with nearly degenerate d orbitals Fe's Mössbauer splittings were mostly 1.6 to 3 times too large."}, "notes": ["The gradients are for atoms at rest. Vzz is the tensor's principal value of largest size. A coupling is the size of eQVzz/h, for the isotope's tabulated quadrupole moment Q (Stone, IAEA, INDC(NDS)-0833, 2021). A site's number counts its element's sites in the structure's order.", "The gradients are those of the magnetic state, whose order, uneven filling of the orbitals or slight distortion can give a site a gradient or an asymmetry that the structure's symmetry forbids. Where it makes a site's atoms differ, the largest is given. An NQR line leaves out the hyperfine field of that order, which would split it.", "The remaining notes are on the crystal's structure and ground state.", "r²SCAN puts the magnetic metals Cr, Fe and Co too low in energy beside many of their compounds, so one that has been made can seem unstable, most of all where that element is among its competing phases.", "r²SCAN can give a metal moments that are too large, or that the real one lacks, and can choose the wrong order."], "caution": "Some of these results are doubtful; see the notes after them.", "structure": {"cell": {"a": 8.516, "b": 10.147, "c": 8.481}, "sites": [["Sc", "4c", 0, 0.1377, 0.25], ["Co", "8d", 0.25, 0.25, 0], ["Zn", "8e", 0.2291, 0, 0], ["Zn", "8f", 0, 0.1425, 0.5956], ["Zn", "8f", 0, 0.3725, 0.0379], ["Zn", "8g", 0.1566, 0.6297, 0.25], ["Zn", "8g", 0.2285, 0.3694, 0.25]], "relaxed_in": "r²SCAN", "starting_structure": "a calculated one from the Alexandria database"}, "values": {"sites": {"Sc": {"Vzz_1e21_V_per_m2": 1.32, "asymmetry": 0.31, "Vzz_axis": "along b", "isotope": "45Sc", "quadrupole_coupling_size_MHz": 7.03, "highest_NQR_line_MHz": 1.49}, "Co": {"Vzz_1e21_V_per_m2": 2.64, "asymmetry": 0.86, "isotope": "59Co", "quadrupole_coupling_size_MHz": 26.8, "highest_NQR_line_MHz": 5.29}, "Zn1": {"Vzz_1e21_V_per_m2": -5.23, "asymmetry": 0.17, "isotope": "67Zn", "quadrupole_coupling_size_MHz": 15.4, "highest_NQR_line_MHz": 4.61}, "Zn2": {"Vzz_1e21_V_per_m2": 4.83, "asymmetry": 0.52, "isotope": "67Zn", "quadrupole_coupling_size_MHz": 14.3, "highest_NQR_line_MHz": 4.08}, "Zn3": {"Vzz_1e21_V_per_m2": -4.84, "asymmetry": 0.9, "isotope": "67Zn", "quadrupole_coupling_size_MHz": 14.3, "highest_NQR_line_MHz": 3.83}, "Zn4": {"Vzz_1e21_V_per_m2": -2.86, "asymmetry": 0.46, "isotope": "67Zn", "quadrupole_coupling_size_MHz": 8.45, "highest_NQR_line_MHz": 2.44}, "Zn5": {"Vzz_1e21_V_per_m2": -4.8, "asymmetry": 0.7, "isotope": "67Zn", "quadrupole_coupling_size_MHz": 14.1, "highest_NQR_line_MHz": 3.93}}}, "ground_state": {"method": "r²SCAN", "program": "dft", "energy_above_hull_meV_per_atom": 33, "magnetic_order": "antiferromagnetic"}, "notes_on_the_results": {"notes": ["At Co, Zn1, Zn2, Zn3, Zn4 and Zn5, a coarser mesh of k-points may change the gradient by up to a quarter, or by 0.04 × 10²¹ V/m² where it is small.", "Where the asymmetry is near 1, Vzz's sign and axis say little."]}, "run_times": {"this_property": ["r²SCAN single point with electric field gradients, 2 runs (52 atoms, spin-polarised): 4.5 min (72 k-points) and 9.5 min (150 k-points) on 16 vCPUs (AMD EPYC)."]}}